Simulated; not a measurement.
{"formula": "ZrNbP", "space_group": "Pnma", "property": "surface energy and work function", "of": {"face": "(0 0 1)", "termination": "Zr, with P at 0.22 Å beneath it as cut"}, "method": {"name": "r²SCAN on a slab", "program": "dft", "known_error": "In our r²SCAN tests, work functions were 0.2 eV too low on average and up to 0.7 (37 faces of 16 crystals), and five elements' mean surface energies within 21% of measurement; compounds' are untested."}, "notes": ["The surface stress is rough: in our test on one face of a metal, it went from 0.8 to 1.9 N/m with the mesh and the thickness.", "The cut breaks 24.3 Zr–Nb (3.12 to 3.33 Å), 16.2 Zr–P (2.77 Å), 8.1 Nb–P (2.62 Å) and 8.1 Zr–Zr (3.70 Å) bonds per nm², for the two new faces together.", "The slab is bare and stoichiometric. A learned potential (PET-OMat) chose its cut and starting positions, from which r²SCAN relaxed it. A reconstruction may have been missed, and no other thickness was tried."], "structure": {"cell": {"a": 6.893, "b": 3.577, "c": 8.32}, "sites": [["Zr", "4c", 0.0357, 0.25, 0.1687], ["Nb", "4c", 0.1383, 0.25, 0.5597], ["P", "4c", 0.2605, 0.25, 0.858]], "relaxed_in": "r²SCAN", "starting_structure": "a measured one from the Crystallography Open Database", "slab": {"atoms": 24, "thickness_A": 16.6, "surface_cell": {"a": 3.58, "b": 6.89, "gamma": 90.0}}}, "values": {"surface_energy_J_per_m2": 2.14, "work_function_eV": 3.93, "tensile_surface_stress_averaged_over_directions_N_per_m": 1.4, "outer_atoms_move_out_from_slab_middle_A": {"Zr": -0.2}}, "ground_state": {"method": "r²SCAN", "program": "dft", "energy_above_hull_meV_per_atom": 0, "magnetic_order": "none"}, "run_times": {"this_property": ["The learned potential PET-OMat, first guess at the structure, which DFT may not use (12 atoms): 11 s on 4 vCPUs (AMD EPYC).", "The learned potential PET-OMat, screening and relaxations of candidate slabs, 3 runs (at most 112 atoms): from 32 s (1 face) to 4.0 min (14 faces) on 16 vCPUs (AMD EPYC), summing to 5.2 min.", "r²SCAN relaxation in a fixed cell, 3 runs (cell with vacuum): from 54 s (24 atoms, 55 k-points, 6 steps) to 68 s (60 atoms, 20 k-points, 6 steps) on 16 vCPUs (AMD EPYC), summing to 3.0 min.", "r²SCAN single point, 6 runs: from 16 s (12 atoms, 1,024 k-points) to 69 s (60 atoms, 42 k-points, cell with vacuum) on 16 vCPUs (AMD EPYC), summing to 3.9 min.", "Together these used 3.2 vCPU-hours.", "These runs were for 3 cuts of its faces together."]}}